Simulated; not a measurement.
{"formula": "CuInZrTe3", "space_group": "P2_1/m", "property": "band gap under pressure", "method": {"name": "r²SCAN+rVV10, from cells of slightly less and more volume with the shape and atoms relaxed, at 0 K", "program": "dft", "known_error": "In our tests of r²SCAN on nine mostly stiff crystals without moments, the gap's dE/d ln V was on average 1.0 eV from the measured one and its dE/dP 7 meV per GPa, though a soft crystal's error per GPa can be many times that."}, "notes": ["The remaining notes are on the crystal's structure and ground state.", "r²SCAN+rVV10 puts Cu's and Ag's filled d levels too high, so such a compound's gap is typically 0.6 to 1.1 eV too narrow, and can close."], "caution": "Some of these results are doubtful; see the notes after them.", "values": {"gap_slope_with_pressure_meV_per_GPa": null, "gap_slope_with_log_volume_eV": null, "least_direct_gap_slope_with_log_volume_eV": null, "hydrostatic_bulk_modulus_GPa": 32.1}, "structure": {"cell": {"a": 8.471, "b": 4.063, "c": 10.505, "beta": 110.49}, "sites": [["Cu", "2e", 0.0816, 0.25, 0.1032], ["In", "2e", 0.282, 0.25, 0.7973], ["Zr", "2e", 0.7093, 0.25, 0.6736], ["Te", "2e", 0.058, 0.25, 0.3442], ["Te", "2e", 0.5582, 0.25, 0.3698], ["Te", "2e", 0.7541, 0.25, 0.9518]], "relaxed_in": "r²SCAN+rVV10", "starting_structure": "a calculated one from the Alexandria database"}, "ground_state": {"method": "r²SCAN+rVV10", "program": "dft", "energy_above_hull_meV_per_atom": 67, "band_gap_eV": 0.06, "band_gap_with_spin_orbit_eV": 0.0, "magnetic_order": "none"}, "notes_on_the_results": {"notes": ["With 1% less and more volume (steps of 0.01 in ln V), and the shape and atoms relaxed, the pressure changes by +0.33 and −0.31 GPa, which is a bulk modulus of 32.1 GPa. Each 1% of volume changes a by 0.37%, b by 0.23% and c by 0.50%, and the angles too.", "The r²SCAN+rVV10 gap falls under 0.05 eV, which counts as none, when squeezed, so no slope is given. From the squeezed cell to the stretched one, the conduction bands begin 0.031, 0.060 and 0.089 eV above the top of the valence bands.", "Spin–orbit coupling closes the gap in r²SCAN+rVV10, so these values, which leave it out, may be far off.", "The remaining notes are on the crystal's structure and ground state.", "Spin–orbit coupling takes the ground state's density of states at the Fermi level from 0.00 to 0.03 per eV per atom."]}, "run_times": {"this_property": ["r²SCAN+rVV10 relaxation in a fixed cell, 9 runs (12 atoms, 120 k-points): from 15 s (1 step) to 51 s (7 steps) on 16 vCPUs, summing to 4.5 min.", "r²SCAN+rVV10 single point with band energies, 3 runs (12 atoms, 70 k-points): from 14 s (bands at 141 k-points) to 33 s (bands at 137 k-points) on 16 vCPUs, summing to 78 s.", "Together these used 93 vCPU-minutes."]}}